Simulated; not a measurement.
{"formula": "Ba13Bi11O36", "space_group": "P-1", "property": "Bader charges", "method": {"name": "r²SCAN, with Bader's analysis of the density", "program": "our DFT code", "known_error": "In our tests on over 100 crystals, our DFT code's and VASP's mean charges of an element differed by 0.01 e in the median, and by about 0.3 e at most, in perchlorates, where our DFT code's match a calculation with all the electrons."}, "notes": ["Sites are numbered by element in the order of the structure's list, and are given only where an element's atoms differ by 0.05 e or more.", "A Bader charge is not an oxidation state: in a salt it's usually smaller, and in an alloy it also counts how the atoms share the space.", "Our own script averages the atoms' charges, and gives any maximum of the density on a bond between two like atoms of a non-metal or metalloid to those atoms.", "Electrons between the atoms, as in an electride, count as an atom's unless the density has a maximum there.", "The values leave out spin–orbit coupling."], "caution": "The crystal's structure or ground state is in some doubt; see the notes after the results.", "values": {"mean_charges_e": {"Ba": 1.6, "Bi": 2.29, "O": -1.28}, "charges_of_unlike_sites_e": {"Ba1": 1.55, "Ba2": 1.6, "Ba3": 1.6, "Ba4": 1.6, "Ba5": 1.6, "Ba6": 1.6, "Ba7": 1.6, "Bi1": 2.03, "Bi2": 2.06, "Bi3": 2.49, "Bi4": 2.49, "Bi5": 2.49, "Bi6": 2.05}, "mean_basin_volumes_Å3": {"Ba": 23.9, "Bi": 14.3, "O": 14.9}}, "structure": {"cell": {"a": 10.69, "b": 10.795, "c": 10.73, "alpha": 59.56, "beta": 70.15, "gamma": 80.05}, "sites": [["Ba", "1a", 0, 0, 0], ["Ba", "2i", 0.1238, 0.6632, 0.2953], ["Ba", "2i", 0.1256, 0.337, 0.9496], ["Ba", "2i", 0.1228, 0.9909, 0.6239], ["Ba", "2i", 0.3727, 0.6668, 0.5449], ["Ba", "2i", 0.3785, 0.3375, 0.2068], ["Ba", "2i", 0.3777, 0.0047, 0.8738], ["Bi", "1f", 0.5, 0, 0.5], ["Bi", "2i", 0.0049, 0.3345, 0.3315], ["Bi", "2i", 0.2537, 0.0024, 0.2509], ["Bi", "2i", 0.2534, 0.3358, 0.576], ["Bi", "2i", 0.2502, 0.6615, 0.919], ["Bi", "2i", 0.4989, 0.6693, 0.1648], ["O", "2i", 0.1115, 0.4738, 0.646], ["O", "2i", 0.1443, 0.6831, 0.7704], ["O", "2i", 0.1259, 0.8246, 0.4285], ["O", "2i", 0.137, 0.4699, 0.0968], ["O", "2i", 0.1512, 0.3713, 0.4194], ["O", "2i", 0.1169, 0.1392, 0.3255], ["O", "2i", 0.1383, 0.1582, 0.7362], ["O", "2i", 0.1089, 0.7769, 0.0011], ["O", "2i", 0.1617, 0.0426, 0.0954], ["O", "2i", 0.3885, 0.5284, 0.8457], ["O", "2i", 0.363, 0.8515, 0.7399], ["O", "2i", 0.3704, 0.5205, 0.4021], ["O", "2i", 0.3538, 0.3099, 0.7306], ["O", "2i", 0.3893, 0.8597, 0.1847], ["O", "2i", 0.3542, 0.9693, 0.4053], ["O", "2i", 0.3571, 0.6361, 0.0673], ["O", "2i", 0.3982, 0.206, 0.5003], ["O", "2i", 0.3883, 0.175, 0.0792]], "relaxed_in": "r²SCAN", "starting_structure": "a calculated one from the Materials Project"}, "ground_state": {"method": "r²SCAN", "program": "our DFT code", "energy_above_hull_meV_per_atom": 2, "magnetic_order": "none"}, "notes_on_the_results": {"notes": ["The remaining notes are on the crystal's structure and ground state.", "The ground state's Fermi level lies about 0.2 eV below a gap of about 0.7 eV, with 1 hole between them for every 60 atoms.", "By the formula's charges, its Bi has a partly filled s shell, so in the real crystal those ions may split into two valences and open a gap. In our tests BaBiO₃, SrBiO₃ and BiO₂ were metals with one Bi site, but had gaps in lower forms with two."]}, "run_times": {"this_property": ["Our DFT code, r²SCAN single point with Bader charges (60 atoms, 120 k-points): 3.9 min on 16 vCPUs (AMD EPYC)."]}}